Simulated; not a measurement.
{"material": "amorphous SiO₂/largely crystalline HfO₂ with an oxide layer of 50% Mg and 50% U", "family": "dipole layers between amorphous silica and largely crystalline hafnia", "design": {"dopant": "U", "codopant": "Mg", "share": 50}, "added_cations_1e14_per_cm2": {"Mg": 3.63, "U": 3.63}, "method": "Learned potentials made this structure. NEP89 quenched the two films, and PET-MAD relaxed them, and then, with every mass set to 25 u, melted the middle of the stack at 5000 K, held it at 3200 K for 4.5 ps, cooled it to 1400 K in 9 ps and then to 100 K, and relaxed it. r²SCAN at 500 eV (PAW, Γ point, dipole correction) then relaxed it for up to 12 steps, towards 0.12 eV/Å. Atoms tagged 0 stayed where the potentials put them, and those tagged 2 moved as one body. The undoped stacks' and crystalline oxides' values were calculated beforehand in the DFT code, with the same PAW files. A threshold shift is the vacuum step of a blank, which is the same stack with a layer of HfO₂, less this stack's.", "check_against_measurements": "This method missed its check: for six elements, differences between mean shifts were 0.32 V off, where 0.25 was allowed and predicting no change gives 0.44. That supports a large change's direction, and not its size. The other quantities are unchecked. No measured shift was compared for U.", "limits": "There is no silicon channel, gate metal or fixed charge, and the layer was put at the interface by hand. The potentials have no explicit long-range electrostatics. PET-MAD's energies favour large dipoles more than r²SCAN's do, so it probably exaggerates differences between layers. The slab's free faces can set its gap. The melt's height is fixed by an assumed volume for each oxide, which the added thickness mostly repeats.", "note": "This is one small glass. Its step scatters from glass to glass by 0.6 to 1.2 V, depending on the layer, so only the mean of many is a prediction. A state's shares are as the DFT code divides it among the atoms, and another division would give other shares.", "zero_of_the_shifts": "The blank only adds HfO₂ to HfO₂, which should shift nothing, yet its vacuum step lies 0.26 ± 0.05 V from that of the stack with no layer, for an unknown cause. So the zero of these shifts is unsure by about that much, and those from the blank were mostly more negative than the measured ones.", "threshold_shift_of_all_cells_V": {"mean": -0.366, "standard_error": 0.068, "cells": 126, "mean_from_the_stack_with_no_layer": -0.092}, "r2SCAN": {"vacuum_step_hafnia_less_silica_eV": -1.431, "slab_gap_eV": 1.154, "highest_filled_state_shares": {"Si": 0.01, "O": 0.94, "Hf": 0.04, "U": 0.01, "Mg": 0.0}, "lowest_empty_state_shares": {"Si": 0.0, "O": 0.09, "Hf": 0.0, "U": 0.9, "Mg": 0.0}, "threshold_shift_V": -0.048, "largest_force_left_eV_per_angstrom": 0.079, "dopants": {"Mg": {"effective_coordination_number": 4.37, "oxygen_bond_angstrom": 2.012, "share_of_its_oxygens_on_Si": 0.19, "share_of_its_oxygens_on_Hf": 0.69}, "U": {"effective_coordination_number": 4.78, "oxygen_bond_angstrom": 2.026, "share_of_its_oxygens_on_Si": 0.21, "share_of_its_oxygens_on_Hf": 0.58}}, "Si_O_Si_bridges": 43, "oxygens_on_one_Si": 10, "O_O_bonds": 0}, "structure_from_the_learned_potentials": {"cell_angstrom": [10.5, 10.5, 29.0], "elements": "Si O Si O O O O O O Si O O Si O O O Si O O O Si O O O Si O O O O O Si O Si Si Si Si Si Si O O O O O Si Si O O O Si O O Si O Si Si O O Si O Si O O O O Si O O O O O Si O O Hf O O O O O O O O Hf Hf O Hf O O Hf O O O O O O O O O Hf Hf Hf Hf Hf Hf Hf O Hf O O O O O Hf Hf Hf Hf O O O Hf O O O Hf O O O Hf O O O O O Hf Hf O O O O Hf O Hf O O O U Mg O U O O Mg O O Mg O O O O O U O U Mg O O O O", "tags": "001010011000010001111111000001010000111000110110110101100110010001101110211221221112112121212112221212111221111211212211222211222212122112121221111111111111111111111111", "positions_angstrom": [[4.132, 8.754, 5.748], [2.688, 8.373, 5.047], [10.165, 9.728, 12.144], [7.721, 10.191, 6.11], [5.017, 7.327, 14.751], [3.812, 10.216, 6.356], [1.936, 1.716, 5.867], [3.951, 2.88, 9.987], [3.897, 7.829, 12.365], [5.612, 3.394, 6.46], [0.353, 2.418, 7.957], [10.269, 0.332, 6.463], [8.254, 7.881, 8.284], [8.99, 2.934, 10.083], [8.756, 3.938, 7.719], [3.432, 5.638, 8.167], [9.342, 2.672, 8.55], [1.628, 1.99, 10.48], [10.053, 6.646, 11.837], [5.904, 1.168, 9.549], [4.714, 7.621, 10.979], [6.259, 3.721, 10.519], [8.053, 2.187, 12.491], [1.104, 6.71, 9.67], [0.407, 1.832, 6.418], [3.043, 1.366, 8.136], [9.001, 9.326, 8.267], [4.945, 4.82, 6.037], [0.233, 7.231, 5.368], [0.099, 8.958, 10.777], [9.237, 6.753, 5.807], [3.599, 7.542, 9.8], [8.638, 3.799, 6.092], [2.546, 6.866, 8.792], [3.883, 5.871, 6.612], [1.753, 7.31, 5.894], [10.281, 7.376, 10.423], [7.497, 0.658, 12.734], [6.021, 0.55, 12.028], [9.83, 2.774, 5.591], [2.514, 5.866, 5.716], [5.71, 3.415, 8.065], [10.222, 3.651, 12.078], [9.685, 7.13, 13.365], [7.04, 8.724, 5.891], [5.41, 4.283, 12.969], [3.691, 0.316, 10.527], [8.46, 1.379, 8.072], [5.492, 2.767, 9.511], [0.637, 0.477, 12.541], [4.424, 7.41, 6.637], [3.718, 7.811, 13.976], [5.634, 8.903, 5.086], [6.235, 4.845, 11.7], [8.679, 3.406, 11.616], [9.16, 6.843, 7.43], [8.917, 5.226, 5.379], [2.995, 1.59, 9.747], [5.57, 8.969, 10.558], [3.354, 1.25, 6.568], [6.888, 8.104, 7.412], [8.738, 7.337, 9.752], [7.098, 3.296, 5.795], [4.581, 2.198, 6.056], [8.854, 0.055, 7.222], [3.5, 4.458, 15.456], [10.314, 0.592, 15.03], [1.863, 7.658, 7.514], [7.862, 4.777, 11.942], [5.667, 6.293, 11.148], [5.307, 0.084, 10.657], [8.114, 7.74, 5.144], [9.261, 1.617, 23.899], [4.259, 3.193, 14.178], [7.966, 6.909, 18.317], [6.452, 1.614, 23.949], [9.262, 5.119, 23.897], [5.977, 5.958, 16.814], [1.522, 3.365, 22.138], [4.017, 8.615, 23.9], [5.487, 1.605, 20.235], [0.169, 2.098, 17.076], [9.518, 10.238, 19.882], [0.056, 10.364, 23.526], [7.261, 0.248, 14.246], [4.482, 3.231, 19.854], [4.012, 1.622, 23.895], [2.437, 4.235, 12.992], [7.889, 1.616, 22.426], [3.081, 6.481, 17.995], [4.053, 6.864, 21.94], [8.065, 8.667, 20.327], [9.267, 8.617, 23.9], [2.978, 1.625, 20.219], [3.166, 10.398, 18.294], [4.009, 5.119, 23.901], [6.451, 5.115, 23.95], [4.046, 3.372, 21.94], [1.571, 5.081, 14.755], [5.306, 6.866, 23.526], [6.945, 8.868, 18.264], [2.64, 5.117, 22.424], [9.544, 3.447, 19.839], [9.34, 6.948, 19.86], [3.966, 6.909, 19.8], [6.772, 3.366, 22.136], [0.058, 6.866, 23.522], [5.285, 1.986, 15.318], [0.883, 3.093, 19.26], [6.806, 8.994, 16.298], [8.705, 1.64, 20.208], [9.298, 3.364, 21.942], [1.783, 4.85, 18.495], [2.06, 1.606, 18.224], [7.888, 5.116, 22.426], [4.485, 10.439, 19.75], [9.301, 10.364, 21.942], [1.202, 5.116, 23.947], [8.732, 3.866, 18.033], [6.501, 0.623, 16.073], [1.201, 1.615, 23.953], [6.458, 8.617, 23.952], [6.775, 10.365, 22.134], [5.301, 3.366, 23.524], [3.269, 9.344, 14.413], [2.586, 6.858, 14.643], [6.777, 6.867, 22.139], [5.309, 10.364, 23.524], [1.525, 10.366, 22.138], [4.051, 10.362, 21.943], [6.02, 3.338, 18.326], [9.301, 6.867, 21.94], [2.332, 1.138, 16.15], [2.644, 8.617, 22.426], [2.638, 1.616, 22.427], [0.607, 0.354, 18.912], [2.819, 5.153, 20.314], [1.528, 6.868, 22.132], [0.102, 8.4, 19.608], [0.052, 3.364, 23.526], [0.104, 5.475, 19.469], [7.893, 8.616, 22.427], [1.208, 8.614, 23.949], [2.86, 8.569, 20.276], [8.171, 7.315, 13.747], [9.531, 3.197, 16.071], [9.801, 0.185, 16.891], [5.888, 0.088, 18.096], [1.526, 10.273, 14.928], [3.224, 3.352, 18.226], [0.925, 9.326, 16.639], [6.875, 7.509, 15.062], [0.863, 4.746, 16.659], [2.932, 1.734, 13.431], [1.665, 9.093, 18.601], [8.126, 5.036, 20.288], [8.621, 9.926, 18.155], [5.344, 8.399, 19.467], [8.186, 1.536, 16.461], [10.442, 8.68, 13.406], [1.344, 2.559, 12.538], [10.466, 6.108, 14.317], [6.897, 5.036, 18.285], [4.114, 6.198, 16.18], [8.277, 4.247, 15.329], [5.345, 5.311, 19.743], [0.65, 3.166, 14.473], [8.615, 10.192, 12.024]]}, "structure_after_r2SCAN": {"cell_angstrom": [10.5, 10.5, 29.0], "elements": "Si O Si O O O O O O Si O O Si O O O Si O O O Si O O O Si O O O O O Si O Si Si Si Si Si Si O O O O O Si Si O O O Si O O Si O Si Si O O Si O Si O O O O Si O O O O O Si O O Hf O O O O O O O O Hf Hf O Hf O O Hf O O O O O O O O O Hf Hf Hf Hf Hf Hf Hf O Hf O O O O O Hf Hf Hf Hf O O O Hf O O O Hf O O O Hf O O O O O Hf Hf O O O O Hf O Hf O O O U Mg O U O O Mg O O Mg O O O O O U O U Mg O O O O", "tags": "001010011000010001111111000001010000111000110110110101100110010001101110211221221112112121212112221212111221111211212211222211222212122112121221111111111111111111111111", "positions_angstrom": [[4.132, 8.754, 5.748], [2.688, 8.373, 5.047], [10.361, 9.774, 12.091], [7.721, 10.191, 6.11], [5.388, 7.308, 14.634], [3.812, 10.216, 6.356], [1.936, 1.716, 5.867], [4.066, 2.851, 10.016], [4.149, 7.942, 12.31], [5.612, 3.394, 6.46], [0.353, 2.418, 7.957], [10.269, 0.332, 6.463], [8.254, 7.881, 8.284], [9.084, 2.945, 10.088], [8.756, 3.938, 7.719], [3.432, 5.638, 8.167], [9.342, 2.672, 8.55], [1.755, 2.049, 10.518], [10.157, 6.681, 11.822], [6.012, 1.163, 9.51], [4.829, 7.631, 10.872], [6.396, 3.713, 10.479], [8.089, 2.233, 12.444], [1.119, 6.68, 9.649], [0.407, 1.832, 6.418], [3.043, 1.366, 8.136], [9.001, 9.326, 8.267], [4.945, 4.82, 6.037], [0.233, 7.231, 5.368], [0.219, 8.974, 10.717], [9.237, 6.753, 5.807], [3.617, 7.538, 9.798], [8.638, 3.799, 6.092], [2.546, 6.866, 8.792], [3.883, 5.871, 6.612], [1.753, 7.31, 5.894], [10.323, 7.4, 10.395], [7.657, 0.667, 12.66], [6.186, 0.445, 11.968], [9.83, 2.774, 5.591], [2.514, 5.866, 5.716], [5.71, 3.415, 8.065], [10.304, 3.643, 12.115], [9.912, 7.204, 13.353], [7.04, 8.724, 5.891], [5.553, 4.28, 12.903], [3.811, 0.307, 10.51], [8.46, 1.379, 8.072], [5.592, 2.754, 9.503], [0.842, 0.535, 12.46], [4.424, 7.41, 6.637], [4.11, 7.913, 13.92], [5.634, 8.903, 5.086], [6.356, 4.865, 11.63], [8.765, 3.434, 11.598], [9.16, 6.843, 7.43], [8.917, 5.226, 5.379], [3.094, 1.584, 9.746], [5.689, 8.949, 10.376], [3.354, 1.25, 6.568], [6.888, 8.104, 7.412], [8.767, 7.358, 9.76], [7.098, 3.296, 5.795], [4.581, 2.198, 6.056], [8.854, 0.055, 7.222], [3.845, 4.606, 15.378], [10.906, 0.699, 14.977], [1.863, 7.658, 7.514], [7.977, 4.826, 11.894], [5.752, 6.281, 11.042], [5.433, 0.053, 10.589], [8.114, 7.74, 5.144], [9.886, 1.836, 23.856], [4.508, 3.205, 14.191], [8.564, 7.088, 18.233], [7.077, 1.834, 23.907], [9.887, 5.339, 23.854], [6.381, 6.424, 16.911], [2.147, 3.585, 22.095], [4.642, 8.835, 23.858], [6.073, 1.903, 20.11], [0.655, 2.346, 16.986], [10.071, 10.442, 19.813], [0.681, 10.583, 23.483], [7.503, 0.298, 14.19], [5.026, 3.5, 19.779], [4.637, 1.841, 23.852], [2.623, 4.274, 12.92], [8.514, 1.836, 22.384], [3.582, 6.707, 17.966], [4.678, 7.084, 21.898], [8.652, 8.873, 20.262], [9.893, 8.837, 23.857], [3.561, 1.856, 20.161], [3.732, 10.622, 18.277], [4.634, 5.339, 23.858], [7.076, 5.334, 23.908], [4.672, 3.592, 21.898], [1.932, 5.275, 14.678], [5.931, 7.086, 23.483], [7.491, 9.063, 18.216], [3.266, 5.337, 22.382], [10.154, 3.668, 19.868], [9.914, 7.151, 19.828], [4.563, 7.136, 19.752], [7.397, 3.586, 22.094], [0.684, 7.086, 23.479], [5.673, 2.119, 15.291], [1.456, 3.292, 19.198], [7.248, 9.18, 16.274], [9.308, 1.846, 20.196], [9.923, 3.584, 21.9], [2.336, 5.068, 18.452], [2.61, 1.813, 18.157], [8.514, 5.336, 22.383], [5.078, 10.707, 19.71], [9.926, 10.584, 21.899], [1.827, 5.336, 23.905], [9.203, 3.9, 18.138], [6.976, 0.81, 16.037], [1.827, 1.835, 23.911], [7.083, 8.837, 23.909], [7.4, 10.585, 22.091], [5.926, 3.586, 23.481], [3.851, 9.471, 14.43], [2.893, 7.058, 14.569], [7.402, 7.087, 22.097], [5.934, 10.584, 23.482], [2.15, 10.586, 22.095], [4.677, 10.582, 21.9], [6.507, 3.656, 18.086], [9.927, 7.087, 21.897], [2.84, 1.293, 16.102], [3.269, 8.837, 22.383], [3.263, 1.836, 22.384], [1.124, 0.548, 18.746], [3.44, 5.336, 20.248], [2.153, 7.088, 22.089], [0.67, 8.618, 19.554], [0.677, 3.584, 23.484], [0.694, 5.68, 19.442], [8.518, 8.836, 22.384], [1.833, 8.834, 23.906], [3.433, 8.754, 20.231], [8.424, 7.354, 13.809], [9.942, 3.529, 16.165], [10.404, 0.432, 16.871], [6.462, 0.307, 18.068], [2.089, 10.391, 14.852], [3.764, 3.573, 18.141], [1.543, 9.46, 16.544], [7.188, 7.612, 15.154], [1.296, 4.981, 16.629], [3.117, 1.768, 13.452], [2.251, 9.277, 18.557], [8.74, 5.289, 20.25], [9.148, 10.171, 18.076], [5.92, 8.637, 19.456], [8.682, 1.789, 16.256], [10.653, 8.741, 13.344], [1.476, 2.621, 12.547], [10.772, 6.202, 14.274], [7.467, 5.28, 18.144], [4.54, 6.316, 16.165], [8.544, 4.745, 15.88], [5.978, 5.526, 19.67], [0.852, 3.382, 14.461], [8.823, 10.271, 11.96]]}, "run_times": ["melt and quench of 2 cells with the learned potential PET-MAD, 64 runs (168 atoms): 2,465 to 4,937 s each on 4 vCPUs (AMD EPYC, Intel Xeon).", "r²SCAN relaxation, 128 runs (168 atoms): 427 to 2,432 s each on 16 vCPUs (AMD EPYC, Intel Xeon).", "HSE06 single point, 4 runs (168 atoms): 837 to 1,033 s each on 16 vCPUs (AMD EPYC)."]}